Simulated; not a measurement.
{"material": "amorphous In₉₄Ga₆ oxide", "family": "amorphous oxide semiconductors", "design": {"base": "In", "second": "Ga", "second_percent": 6, "third": null, "third_percent": 0, "fourth": null, "fourth_percent": 0}, "nominal_atomic_percent": {"Ga": 2.4, "In": 37.6, "O": 60.0}, "method": "One cell of this glass, which learned potentials quenched from the melt and DFT then relaxed. One cell's values scatter about the glass's. Springs kept the hot anions from pairing. So fast a quench leaves more disorder than a real glass has, and the composition may really crystallise or unmix. VASP then calculated the cells in r²SCAN+rVV10 at one k-point, without spin. A cell counts as relaxed if no force is over 0.15 eV/Å. A learned potential proposes how the ions follow a strain or a field, and directions in which it slides are pinned. That can leave one cell's modulus a fifth too high. The moduli are Voigt's averages, an upper bound. Neighbours are counted within 1.32 times the cation's usual distance to its three nearest anions, and their means are over the cations. The mean bond length averages each kind of bond's median. The formation energy is from the elements' crystals and molecules, whose runs had their own cutoff and k-meshes, with no correction. The electrons' responses are plain r²SCAN's. ε∞ is from our DFT code, by perturbation theory on a 3×3×3 mesh, with the cells as VASP had relaxed them. The ions' part of κ is VASP's, with Born charges from a finite field at one k-point. The spectrum is VASP's, of independent electrons on a 3×3×3 mesh, with the empty bands raised by HSE06's shift. Tauc's line is fitted where α is 30,000 to 200,000 per cm, and no gap is given where it ends well below the cells' lowest transitions. The index is at 633 nm, from our DFT code's ε∞, with that spectrum's dispersion.", "check_against_measurements": {"summary": "Against measurements on dense films and bulk glasses of oxides and oxynitrides, this method's mean error, and its root-mean-square error in a change, were: density 1% low and 5% (45 cases); Young's modulus 18% low and 21% (29 cases); index 1% high and 3% (34 cases); dielectric constant κ 3% low and 37% (76 cases); Tauc gap 13% low and 23% (31 cases, and 1 with no value). Over amorphous materials of all sorts, they were 1% high and 2% for 50 bond lengths, and 1% high and 13% for 53 coordination numbers. No formation energy or thermal conductivity was compared. Those cases had ε∞ from VASP's finite field at one k-point, so the index and κ with our DFT code's ε∞ haven't been compared with measurements.", "properties": {"density": {"bar": "met", "least_change_taken_as_resolved": "12%"}, "Young's modulus": {"bar": "missed, with an error in a change of 21% (23% among films), against a bar of 11% and 64% for predicting no change", "least_change_taken_as_resolved": "26%"}, "refractive index": {"bar": "missed, with an error in a change of 4.1% among films, against a bar of 3.5% and 19% for predicting no change", "least_change_taken_as_resolved": "7%"}, "dielectric constant κ": {"bar": "missed, with an error in a change of 37% (45% among films), against a bar of 15% and 90% for predicting no change", "least_change_taken_as_resolved": "57%"}, "mean bond length": {"bar": "missed, with an error in a change of 2.7% among films, against a bar of 2% and 22% for predicting no change", "least_change_taken_as_resolved": "4%"}, "mean coordination number": {"bar": "missed, with an error in a change of 13% (15% among films), against a bar of 10% and 69% for predicting no change", "least_change_taken_as_resolved": "17%"}}}, "atoms_in_the_cell": {"Ga": 2, "In": 38, "O": 60}, "density_g_per_cm3": 6.738, "youngs_modulus_gpa": 95.242, "mean_coordination": 5.475, "mean_bond_length_angstrom": 2.14, "formation_energy_ev_per_atom": -1.778, "static_dielectric_constant": 15.694, "refractive_index": 2.199, "bulk_modulus_gpa": 105.422, "shear_modulus_gpa": 35.29, "electronic_dielectric_constant": 4.495, "hse06_gap_between_levels_at_gamma_ev": 2.21, "failures": [], "structure_from_the_learned_potential": {"cubic_cell_side_angstrom": 11.068, "positions_angstrom": {"Ga": [[5.073, 3.872, 8.319], [8.104, 0.101, 0.1]], "In": [[2.959, 1.664, 10.324], [9.07, 4.801, 9.817], [4.924, 10.095, 10.622], [9.16, 7.202, 4.187], [1.308, 9.112, 3.822], [2.126, 10.088, 8.701], [8.539, 6.959, 7.722], [8.28, 5.133, 1.853], [6.649, 8.468, 5.803], [10.677, 3.896, 7.403], [10.351, 0.886, 8.784], [10.444, 2.655, 0.421], [8.918, 8.056, 0.617], [1.323, 6.85, 6.473], [4.679, 4.432, 2.466], [4.131, 7.143, 8.329], [7.532, 4.396, 5.824], [0.721, 10.419, 0.466], [5.808, 6.062, 11.009], [5.061, 1.837, 5.072], [6.529, 9.683, 2.83], [0.565, 6.184, 1.563], [10.212, 9.394, 6.61], [6.247, 0.53, 8.164], [7.434, 1.988, 2.896], [6.061, 2.771, 11.033], [3.836, 7.208, 3.692], [3.887, 9.79, 5.77], [3.223, 7.838, 0.695], [2.066, 4.649, 9.772], [3.167, 4.316, 5.912], [0.268, 7.436, 9.416], [3.866, 0.364, 2.332], [8.668, 1.225, 5.787], [10.429, 0.649, 3.336], [1.927, 2.784, 2.342], [10.699, 3.915, 4.149], [1.461, 1.131, 5.857]], "O": [[6.858, 10.616, 9.915], [10.603, 7.359, 7.425], [5.55, 0.116, 6.226], [1.816, 6.393, 10.917], [6.692, 3.896, 2.515], [2.81, 10.631, 4.051], [5.352, 3.941, 6.494], [2.868, 5.642, 7.483], [4.602, 4.242, 0.371], [8.933, 5.108, 3.925], [9.86, 2.866, 9.506], [3.38, 3.291, 8.988], [10.908, 8.491, 0.059], [2.102, 7.976, 8.367], [7.041, 2.52, 5.006], [5.464, 5.591, 8.922], [2.161, 10.445, 6.678], [9.862, 7.028, 2.227], [10.893, 8.112, 4.979], [7.872, 8.78, 4.127], [9.491, 3.183, 5.752], [1.264, 0.63, 9.816], [7.974, 9.783, 1.284], [9.014, 6.963, 9.772], [4.636, 1.17, 0.402], [4.1, 0.014, 8.971], [6.107, 2.488, 8.957], [8.399, 0.759, 7.723], [1.118, 4.644, 2.835], [9.816, 2.517, 2.428], [0.817, 2.076, 4.06], [4.768, 7.865, 10.266], [5.007, 8.503, 7.087], [7.577, 1.683, 0.833], [8.439, 0.467, 3.853], [2.031, 7.651, 2.46], [4.502, 6.51, 1.808], [0.228, 5.22, 8.966], [5.749, 0.592, 3.307], [8.66, 4.844, 7.712], [0.489, 2.039, 7.453], [3.881, 2.563, 3.074], [10.939, 9.944, 8.451], [7.358, 4.503, 10.94], [2.571, 9.57, 10.837], [2.007, 0.882, 1.445], [4.017, 5.255, 4.279], [7.278, 6.887, 1.228], [10.054, 4.796, 0.684], [4.744, 9.568, 1.583], [0.072, 10.059, 2.448], [2.585, 7.963, 5.223], [1.505, 3.189, 0.2], [3.212, 2.277, 5.875], [8.21, 8.922, 7.114], [5.154, 8.735, 4.284], [10.586, 0.066, 5.475], [0.857, 4.819, 5.812], [9.928, 0.489, 10.968], [7.594, 6.516, 5.821]]}}, "structure_relaxed_by_dft": {"cubic_cell_side_angstrom": 11.042, "positions_angstrom": {"Ga": [[5.119, 3.888, 8.293], [8.09, 0.094, 0.087]], "In": [[2.971, 1.683, 10.231], [9.042, 4.796, 9.793], [4.916, 10.08, 10.581], [9.11, 7.193, 4.207], [1.277, 9.093, 3.824], [2.126, 10.064, 8.684], [8.461, 6.956, 7.725], [8.283, 5.111, 1.867], [6.629, 8.527, 5.8], [10.638, 3.878, 7.393], [10.338, 0.877, 8.767], [10.467, 2.664, 0.407], [8.897, 8.028, 0.644], [1.302, 6.82, 6.468], [4.666, 4.413, 2.46], [4.122, 7.128, 8.324], [7.508, 4.399, 5.787], [0.718, 10.388, 0.47], [5.812, 6.061, 11.009], [5.049, 1.756, 5.003], [6.488, 9.622, 2.806], [0.564, 6.209, 1.536], [10.194, 9.374, 6.614], [6.247, 0.514, 8.116], [7.43, 1.987, 2.889], [6.041, 2.758, 10.999], [3.804, 7.169, 3.691], [3.851, 9.735, 5.758], [3.232, 7.836, 0.704], [2.092, 4.668, 9.718], [3.185, 4.282, 5.936], [0.255, 7.436, 9.389], [3.826, 0.354, 2.306], [8.653, 1.209, 5.765], [10.435, 0.669, 3.307], [1.927, 2.804, 2.325], [10.682, 3.928, 4.149], [1.471, 1.128, 5.829]], "O": [[6.849, 10.579, 9.869], [10.537, 7.325, 7.412], [5.585, 0.044, 6.174], [1.849, 6.39, 10.88], [6.68, 3.9, 2.549], [2.789, 10.619, 4.051], [5.369, 4.015, 6.471], [2.858, 5.62, 7.498], [4.582, 4.224, 0.361], [8.891, 5.09, 3.957], [9.83, 2.854, 9.475], [3.403, 3.3, 8.919], [10.905, 8.422, 0.109], [2.092, 7.954, 8.339], [7.005, 2.493, 5.009], [5.491, 5.605, 8.922], [2.128, 10.404, 6.664], [9.822, 6.988, 2.256], [10.861, 8.081, 4.981], [7.859, 8.802, 4.124], [9.469, 3.163, 5.735], [1.262, 0.642, 9.79], [7.93, 9.747, 1.269], [8.951, 6.961, 9.772], [4.6, 1.158, 0.387], [4.106, 0.026, 8.91], [6.122, 2.471, 8.923], [8.398, 0.749, 7.708], [1.101, 4.654, 2.805], [9.792, 2.542, 2.407], [0.827, 2.1, 4.052], [4.775, 7.865, 10.24], [4.986, 8.483, 7.081], [7.541, 1.667, 0.831], [8.45, 0.473, 3.826], [2.017, 7.648, 2.451], [4.497, 6.488, 1.809], [0.226, 5.21, 8.949], [5.739, 0.57, 3.257], [8.62, 4.839, 7.688], [0.499, 2.027, 7.432], [3.873, 2.535, 3.057], [10.911, 9.886, 8.48], [7.345, 4.487, 10.937], [2.565, 9.562, 10.805], [1.938, 0.88, 1.481], [3.94, 5.209, 4.257], [7.253, 6.875, 1.278], [10.05, 4.801, 0.667], [4.707, 9.532, 1.567], [0.039, 10.013, 2.438], [2.565, 7.934, 5.217], [1.542, 3.196, 0.171], [3.252, 2.236, 5.887], [8.186, 8.937, 7.124], [5.126, 8.693, 4.267], [10.585, 0.05, 5.449], [0.866, 4.793, 5.81], [9.915, 0.487, 10.957], [7.539, 6.539, 5.811]]}}, "run_times": ["melt and quench on the learned potential PET-MAD-S 1.6, 4 runs (100 atoms): 2,863 to 4,671 s each on 16 vCPUs (AMD EPYC, Intel Xeon).", "r²SCAN response to a field in our DFT code, 4 runs (100 atoms): 28 to 38 s each on one H100."]}